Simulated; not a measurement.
{"formula": "Sr2BiInO6", "space_group": "P2_1/c", "property": "spin–orbit splittings at the band edges", "method": {"name": "r²SCAN with spin–orbit coupling", "program": "dft", "known_error": "In our tests on 11 semiconductors with no atom heavier than tellurium, r²SCAN's split-off energies were typically 5% under the measured ones (in Carrier and Wei, arXiv:cond-mat/0403409), while its gaps are usually too narrow, and its spin splittings have had only one test against measurement (Sakano et al., arXiv:1205.3005)."}, "notes": ["The bands, and so the gap, were made self-consistent with spin–orbit coupling, with no atom moved.", "The crystal has an inversion, which with time reversal keeps every level twofold, so no band's spins are split.", "Coordinates of k are in the reciprocal axes of the conventional cell.", "The remaining notes are on the crystal's structure and ground state.", "The gap of an oxide of Zn, Cd, In or tetravalent Sn in r²SCAN is often half the real one."], "caution": "The crystal's structure or ground state is in some doubt; see the notes after the results.", "values": {"r²SCAN_gap_without_the_coupling_eV": 1.51, "r²SCAN_gap_with_the_coupling_eV": 1.53, "valence_top_at": "zone-boundary point k = (0.5, 0.5, −0.5)", "conduction_bottom_at": "Γ", "valence_spin_splitting_meV": 0, "valence_spin_splitting_coefficient_α_eV_Å": 0, "conduction_spin_splitting_meV": 0, "conduction_spin_splitting_coefficient_α_eV_Å": 0}, "structure": {"cell": {"a": 5.822, "b": 5.909, "c": 10.103, "beta": 125.15}, "sites": [["Sr", "4e", 0.2604, 0.0422, 0.7506], ["Bi", "2a", 0, 0, 0], ["In", "2d", 0.5, 0, 0.5], ["O", "4e", 0.1608, 0.0275, 0.2467], ["O", "4e", 0.249, 0.7119, 0.0464], ["O", "4e", 0.334, 0.2047, 0.0443]], "relaxed_in": "r²SCAN", "starting_structure": "a calculated one from the Alexandria database"}, "ground_state": {"method": "r²SCAN", "program": "dft", "energy_above_hull_meV_per_atom": 0, "magnetic_order": "none"}, "notes_on_the_results": {"notes": ["Without the coupling, neither edge is a threefold level that lies clear of the other bands, so no split-off energy is given.", "The remaining notes are on the crystal's structure and ground state.", "Learned potentials relaxed some other structures of this formula and put them higher, and DFT didn't calculate them, so one may still be lower."]}, "run_times": {"this_property": ["r²SCAN+SOC single point with band energies (20 atoms, 36 k-points, with a search for the band edges over many further k-points): 17 s on 16 vCPUs (AMD EPYC)."]}}